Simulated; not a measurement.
{"material": "amorphous SiO₂/largely crystalline HfO₂ with an oxide layer of 50% Ge and 50% Nb", "family": "dipole layers between amorphous silica and largely crystalline hafnia", "design": {"dopant": "Nb", "codopant": "Ge", "share": 50}, "added_cations_1e14_per_cm2": {"Ge": 3.63, "Nb": 3.63}, "method": "Learned potentials made this structure. NEP89 quenched the two films, and PET-MAD relaxed them, and then, with every mass set to 25 u, melted the middle of the stack at 5000 K, held it at 3200 K for 4.5 ps, cooled it to 1400 K in 9 ps and then to 100 K, and relaxed it. r²SCAN at 500 eV (PAW, Γ point, dipole correction) then relaxed it for up to 12 steps, towards 0.12 eV/Å. Atoms tagged 0 stayed where the potentials put them, and those tagged 2 moved as one body. The undoped stacks' and crystalline oxides' values were calculated beforehand in the DFT code, with the same PAW files. A threshold shift is the vacuum step of a blank, which is the same stack with a layer of HfO₂, less this stack's.", "check_against_measurements": "This method missed its check: for six elements, differences between mean shifts were 0.32 V off, where 0.25 was allowed and predicting no change gives 0.44. That supports a large change's direction, and not its size. The other quantities are unchecked. No measured shift was compared for Ge. No measured shift was compared for Nb.", "limits": "There is no silicon channel, gate metal or fixed charge, and the layer was put at the interface by hand. The potentials have no explicit long-range electrostatics. PET-MAD's energies favour large dipoles more than r²SCAN's do, so it probably exaggerates differences between layers. The slab's free faces can set its gap. The melt's height is fixed by an assumed volume for each oxide, which the added thickness mostly repeats.", "note": "This is one small glass. Its step scatters from glass to glass by 0.6 to 1.2 V, depending on the layer, so only the mean of many is a prediction. A state's shares are as the DFT code divides it among the atoms, and another division would give other shares.", "zero_of_the_shifts": "The blank only adds HfO₂ to HfO₂, which should shift nothing, yet its vacuum step lies 0.26 ± 0.05 V from that of the stack with no layer, for an unknown cause. So the zero of these shifts is unsure by about that much, and those from the blank were mostly more negative than the measured ones. This layer's mean shift is negative from the blank and positive from the stack with no layer, so the calculation doesn't show which way it moves a threshold.", "threshold_shift_of_all_cells_V": {"mean": -0.135, "standard_error": 0.064, "cells": 125, "mean_from_the_stack_with_no_layer": 0.124}, "r2SCAN": {"vacuum_step_hafnia_less_silica_eV": -1.117, "slab_gap_eV": 3.41, "highest_filled_state_shares": {"O": 0.95, "Si": 0.0, "Hf": 0.04, "Nb": 0.0, "Ge": 0.0}, "lowest_empty_state_shares": {"O": 0.31, "Si": 0.02, "Hf": 0.01, "Nb": 0.66, "Ge": 0.0}, "threshold_shift_V": -0.468, "largest_force_left_eV_per_angstrom": 0.115, "dopants": {"Ge": {"effective_coordination_number": 4.2, "oxygen_bond_angstrom": 1.77, "share_of_its_oxygens_on_Si": 0.4, "share_of_its_oxygens_on_Hf": 0.4}, "Nb": {"effective_coordination_number": 4.32, "oxygen_bond_angstrom": 1.896, "share_of_its_oxygens_on_Si": 0.38, "share_of_its_oxygens_on_Hf": 0.38}}, "Si_O_Si_bridges": 41, "oxygens_on_one_Si": 14, "O_O_bonds": 0}, "structure_from_the_learned_potentials": {"cell_angstrom": [10.5, 10.5, 30.0], "elements": "O O Si O O O O Si O O O Si O O O Si O Si Si O O O O O O O Si O Si Si O O O Si O O Si O Si O Si O O O O Si O O Si O Si O O O O Si O O Si O O Si Si O O Si Si O Si Si O O O Hf O Hf O Hf Hf Hf Hf Hf O O O O O Hf O O O O O O O Hf O Hf O Hf O Hf O O Hf O Hf O Hf O O O Hf O O O O Hf O O O O O Hf O Hf Hf O O O Hf O Hf O O O O Hf O Hf O O O O Nb O O O O O O O O O O O Nb Ge Nb O O O O Ge O O Nb Ge Ge O", "tags": "01110110011110011111010011011001010100000110011000001100011110110000110111122212122222121112121122212221112212111122212212121121121111112222212111111111111111111111111111", "positions_angstrom": [[8.967, 6.445, 8.48], [8.24, 0.487, 10.493], [7.92, 1.993, 14.128], [4.999, 6.883, 9.954], [9.405, 0.626, 8.366], [7.409, 5.299, 12.64], [9.578, 4.882, 10.711], [9.169, 3.607, 6.611], [5.308, 5.463, 5.652], [4.513, 5.318, 11.895], [8.939, 7.382, 12.821], [7.611, 6.818, 12.057], [1.294, 9.088, 12.141], [7.286, 8.563, 8.244], [1.901, 3.538, 7.893], [9.046, 1.756, 17.133], [5.78, 0.302, 11.541], [2.032, 4.365, 9.291], [9.595, 10.461, 9.796], [2.629, 9.434, 9.843], [4.008, 9.13, 7.733], [3.629, 4.693, 9.418], [6.119, 5.39, 8.085], [0.86, 5.498, 9.154], [3.047, 0.708, 11.519], [5.008, 0.236, 16.872], [3.455, 10.267, 8.728], [6.566, 5.805, 15.197], [1.849, 10.166, 11.061], [6.698, 5.622, 6.533], [3.082, 10.198, 5.571], [0.472, 0.39, 10.551], [2.336, 0.606, 7.905], [7.365, 0.525, 11.826], [7.866, 4.524, 6.186], [6.97, 0.891, 14.852], [9.377, 0.523, 6.739], [7.292, 7.122, 6.178], [1.704, 3.716, 6.29], [3.676, 7.601, 5.437], [1.979, 0.696, 6.31], [5.617, 9.202, 19.261], [6.116, 7.435, 12.339], [3.804, 6.419, 7.617], [4.608, 0.813, 9.251], [0.456, 4.736, 11.629], [5.431, 3.825, 13.726], [8.884, 2.026, 6.287], [8.414, 7.812, 9.155], [9.402, 3.874, 8.196], [4.685, 5.792, 8.808], [0.396, 0.261, 6.162], [1.536, 3.789, 10.762], [7.544, 1.962, 12.554], [2.661, 4.949, 5.728], [9.754, 5.168, 9.101], [0.123, 4.007, 5.929], [7.772, 3.582, 14.597], [4.396, 3.821, 12.438], [1.171, 6.189, 11.878], [7.777, 7.169, 10.502], [7.172, 8.71, 6.61], [6.758, 4.73, 14.025], [4.705, 2.698, 11.319], [8.358, 9.813, 6.241], [4.127, 9.036, 6.116], [3.829, 6.07, 6.034], [2.122, 2.226, 5.734], [4.809, 6.87, 11.561], [4.524, 1.129, 10.909], [5.762, 9.239, 5.944], [9.579, 8.842, 9.596], [1.795, 4.699, 18.75], [7.334, 3.193, 18.973], [8.041, 9.923, 12.782], [3.866, 9.411, 23.028], [0.365, 5.529, 24.508], [2.114, 1.574, 24.131], [3.694, 8.446, 19.146], [7.362, 4.167, 23.038], [5.525, 5.375, 20.43], [2.115, 6.826, 24.136], [9.105, 5.577, 22.556], [7.367, 7.974, 24.563], [9.102, 0.326, 22.545], [0.364, 7.972, 24.558], [3.744, 9.624, 20.945], [0.364, 4.163, 23.033], [7.502, 9.649, 20.947], [2.608, 10.088, 18.654], [7.333, 4.26, 20.927], [5.617, 8.296, 22.747], [9.085, 4.222, 19.001], [2.113, 5.576, 22.552], [8.992, 0.244, 16.52], [7.916, 6.797, 16.228], [7.362, 2.722, 24.56], [7.364, 9.412, 23.028], [9.111, 3.05, 22.744], [8.899, 5.651, 20.413], [9.114, 8.296, 22.744], [0.363, 9.412, 23.029], [7.359, 0.28, 24.502], [0.346, 4.663, 20.86], [7.514, 8.308, 19.217], [9.714, 7.381, 20.01], [9.11, 1.576, 24.13], [5.613, 3.05, 22.746], [2.275, 0.783, 20.339], [5.616, 5.578, 22.554], [4.125, 1.574, 20.259], [10.042, 3.003, 16.738], [0.474, 3.248, 19.134], [4.088, 6.739, 20.094], [3.866, 0.277, 24.501], [2.116, 3.047, 22.741], [0.365, 2.72, 24.553], [9.181, 0.524, 20.406], [5.612, 0.327, 22.542], [3.865, 7.971, 24.558], [7.527, 2.304, 17.191], [2.115, 8.297, 22.744], [7.076, 6.788, 20.494], [5.616, 6.826, 24.141], [8.09, 6.592, 18.147], [2.878, 0.891, 17.047], [5.612, 1.572, 24.131], [2.842, 9.59, 15.824], [3.78, 4.41, 20.958], [0.356, 0.279, 24.501], [5.584, 0.311, 20.503], [0.501, 9.777, 20.613], [2.239, 5.67, 20.345], [3.807, 7.612, 17.317], [3.593, 7.778, 12.051], [0.456, 1.864, 20.692], [7.361, 5.53, 24.518], [9.113, 6.827, 24.14], [3.861, 2.719, 24.56], [3.864, 4.163, 23.035], [2.111, 0.324, 22.548], [3.576, 2.612, 16.173], [3.864, 5.529, 24.51], [1.775, 7.605, 19.56], [10.046, 3.904, 14.937], [10.462, 9.301, 14.539], [1.058, 0.791, 16.303], [7.223, 1.527, 20.109], [9.33, 5.555, 15.469], [9.502, 1.99, 14.441], [1.984, 1.967, 18.602], [5.819, 4.364, 18.762], [0.37, 8.604, 17.379], [9.112, 9.579, 18.99], [9.489, 1.671, 18.714], [2.115, 7.354, 14.332], [3.547, 7.956, 15.529], [0.257, 8.56, 19.218], [6.327, 9.911, 15.948], [3.858, 5.704, 15.437], [5.213, 8.736, 14.949], [1.328, 4.323, 15.41], [6.932, 8.629, 17.225], [0.045, 9.905, 16.209], [3.017, 3.611, 13.257], [7.964, 8.509, 15.116], [3.145, 4.085, 15.132], [8.972, 8.851, 13.759], [1.958, 7.538, 12.622], [10.484, 4.154, 13.065]]}, "structure_after_r2SCAN": {"cell_angstrom": [10.5, 10.5, 30.0], "elements": "O O Si O O O O Si O O O Si O O O Si O Si Si O O O O O O O Si O Si Si O O O Si O O Si O Si O Si O O O O Si O O Si O Si O O O O Si O O Si O O Si Si O O Si Si O Si Si O O O Hf O Hf O Hf Hf Hf Hf Hf O O O O O Hf O O O O O O O Hf O Hf O Hf O Hf O O Hf O Hf O Hf O O O Hf O O O O Hf O O O O O Hf O Hf Hf O O O Hf O Hf O O O O Hf O Hf O O O O Nb O O O O O O O O O O O Nb Ge Nb O O O O Ge O O Nb Ge Ge O", "tags": "01110110011110011111010011011001010100000110011000001100011110110000110111122212122222121112121122212221112212111122212212121121121111112222212111111111111111111111111111", "positions_angstrom": [[8.967, 6.445, 8.48], [8.281, 0.46, 10.531], [7.878, 1.924, 14.174], [5.007, 6.853, 9.972], [9.405, 0.626, 8.366], [7.411, 5.25, 12.629], [9.572, 4.876, 10.71], [9.169, 3.607, 6.611], [5.308, 5.463, 5.652], [4.461, 5.278, 11.921], [8.911, 7.338, 12.862], [7.602, 6.781, 12.061], [1.305, 9.057, 12.154], [7.286, 8.563, 8.244], [1.901, 3.538, 7.893], [8.981, 1.64, 17.218], [5.799, 0.275, 11.528], [2.022, 4.36, 9.302], [9.617, 10.449, 9.792], [2.636, 9.418, 9.837], [4.008, 9.13, 7.733], [3.619, 4.697, 9.414], [6.119, 5.39, 8.085], [0.86, 5.498, 9.154], [3.072, 0.657, 11.54], [4.983, 0.167, 16.994], [3.455, 10.267, 8.728], [6.543, 5.77, 15.163], [1.864, 10.131, 11.072], [6.698, 5.622, 6.533], [3.082, 10.198, 5.571], [0.498, 0.363, 10.544], [2.336, 0.606, 7.905], [7.379, 0.484, 11.846], [7.866, 4.524, 6.186], [6.91, 0.843, 14.893], [9.377, 0.523, 6.739], [7.292, 7.122, 6.178], [1.704, 3.716, 6.29], [3.676, 7.601, 5.437], [1.979, 0.696, 6.31], [5.494, 8.98, 19.36], [6.103, 7.377, 12.356], [3.804, 6.419, 7.617], [4.608, 0.813, 9.251], [0.426, 4.706, 11.666], [5.445, 3.769, 13.708], [8.884, 2.026, 6.287], [8.414, 7.812, 9.155], [9.402, 3.874, 8.196], [4.685, 5.792, 8.808], [0.396, 0.261, 6.162], [1.518, 3.785, 10.774], [7.542, 1.91, 12.591], [2.661, 4.949, 5.728], [9.754, 5.168, 9.101], [0.123, 4.007, 5.929], [7.75, 3.525, 14.627], [4.373, 3.776, 12.463], [1.138, 6.157, 11.932], [7.787, 7.185, 10.518], [7.172, 8.71, 6.61], [6.76, 4.68, 14.012], [4.693, 2.67, 11.328], [8.358, 9.813, 6.241], [4.127, 9.036, 6.116], [3.829, 6.07, 6.034], [2.122, 2.226, 5.734], [4.794, 6.821, 11.577], [4.536, 1.102, 10.915], [5.762, 9.239, 5.944], [9.594, 8.832, 9.575], [1.666, 4.519, 18.885], [7.203, 3.001, 19.088], [8.024, 9.869, 12.81], [3.741, 9.19, 23.157], [0.239, 5.309, 24.637], [1.988, 1.354, 24.26], [3.568, 8.239, 19.25], [7.236, 3.946, 23.167], [5.395, 5.168, 20.554], [1.989, 6.606, 24.265], [8.979, 5.356, 22.685], [7.241, 7.754, 24.692], [8.976, 0.106, 22.674], [0.238, 7.752, 24.687], [3.63, 9.398, 21.067], [0.238, 3.943, 23.162], [7.373, 9.429, 21.069], [2.515, 9.91, 18.766], [7.203, 4.036, 21.054], [5.491, 8.076, 22.876], [8.951, 4.034, 19.137], [1.988, 5.355, 22.681], [8.926, 0.137, 16.575], [7.874, 6.717, 16.258], [7.236, 2.501, 24.689], [7.238, 9.192, 23.157], [8.985, 2.83, 22.873], [8.774, 5.436, 20.569], [8.988, 8.076, 22.873], [0.237, 9.191, 23.158], [7.233, 0.059, 24.631], [0.227, 4.445, 20.996], [7.393, 8.108, 19.3], [9.568, 7.142, 20.034], [8.984, 1.356, 24.259], [5.487, 2.83, 22.875], [2.164, 0.574, 20.47], [5.49, 5.358, 22.683], [4.018, 1.346, 20.4], [9.958, 2.895, 16.814], [0.357, 3.062, 19.271], [3.961, 6.526, 20.194], [3.74, 0.056, 24.63], [1.99, 2.827, 22.87], [0.239, 2.499, 24.682], [9.062, 0.338, 20.513], [5.486, 0.107, 22.671], [3.739, 7.751, 24.687], [7.455, 2.168, 17.284], [1.989, 8.076, 22.873], [6.964, 6.564, 20.58], [5.49, 6.605, 24.27], [7.87, 6.426, 18.159], [2.808, 0.77, 17.193], [5.486, 1.352, 24.26], [2.826, 9.458, 15.993], [3.653, 4.206, 21.089], [0.23, 0.059, 24.63], [5.473, 0.073, 20.626], [0.384, 9.555, 20.726], [2.122, 5.47, 20.478], [3.77, 7.429, 17.42], [3.573, 7.737, 12.032], [0.316, 1.645, 20.822], [7.235, 5.309, 24.647], [8.987, 6.607, 24.269], [3.735, 2.499, 24.689], [3.739, 3.943, 23.164], [1.986, 0.104, 22.677], [3.475, 2.477, 16.254], [3.738, 5.309, 24.639], [1.646, 7.41, 19.66], [9.993, 3.805, 14.983], [10.423, 9.201, 14.615], [1.005, 0.637, 16.431], [7.113, 1.303, 20.19], [9.294, 5.46, 15.551], [9.461, 1.904, 14.495], [1.893, 1.797, 18.759], [5.68, 4.148, 18.895], [0.241, 8.448, 17.467], [8.997, 9.392, 19.11], [9.412, 1.481, 18.794], [2.15, 7.304, 14.354], [3.534, 7.842, 15.638], [0.13, 8.365, 19.316], [6.299, 9.866, 16.05], [3.809, 5.562, 15.518], [5.181, 8.666, 15.081], [1.281, 4.175, 15.453], [6.934, 8.607, 17.313], [-0.029, 9.767, 16.304], [3.015, 3.52, 13.304], [7.912, 8.443, 15.158], [3.1, 3.952, 15.19], [8.928, 8.798, 13.813], [1.957, 7.503, 12.652], [10.43, 4.103, 13.093]]}, "run_times": ["melt and quench of 2 cells with the learned potential PET-MAD, 64 runs (170 atoms): 2,487 to 5,472 s each on 4 vCPUs (AMD EPYC, Intel Xeon).", "r²SCAN relaxation, 128 runs (170 atoms): 121 to 1,749 s each on 16 vCPUs (AMD EPYC, Intel Xeon).", "HSE06 single point, 4 runs (170 atoms): 461 to 986 s each on 16 vCPUs (AMD EPYC, Intel Xeon)."]}